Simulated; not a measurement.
{"formula": "CrMn2Ru", "space_group": "P4/mmm", "property": "orbital make-up of the electronic states", "method": {"name": "r²SCAN, with Löwdin's projections of the states", "program": "our DFT code", "known_error": "In our tests on 61 crystals, our DFT code and VASP agreed within 0.05 eV on a centre and 1 point on a share nine times in ten, but another choice of orbitals often changes a share by 10 to 60% of itself, and typically moves a centre by 0.1 eV, or by 0.3 for an early metal's d and 0.7 for a metal's p."}, "notes": ["Our DFT code projects the states on free atoms' orbitals, made orthogonal by Löwdin's method, and our own script averages over energy, so counts and shares are approximate.", "A shell's centre is the mean energy of the middle 80% of its filled states, over all its element's atoms, and its marks are the means around their 10% and 90% points. Its count includes its share of the bonds, so a formally empty shell has one too.", "Energies are from the Fermi level, and states are counted down to −12 eV, or −17 for Cr 3d. A shell may have gaps between its marks, so its centre is a mean and needn't be a level. Weight in a distant band can pull a mark far out, and the centre too.", "Densities of states are of both spins, and are converged to about 5%, except beside narrow peaks and in dips. Those at the Fermi level are averaged over about 0.1 eV, so beside a steep edge they take in its tail.", "The rest of the states lies in shells that aren't named, such as most elements' outer s, or in no orbital, as between the atoms. Most metals' empty p shells aren't projected on, so their neighbours' counts and shares take in part of that weight.", "The remaining notes are on the crystal's structure and ground state.", "r²SCAN can give a metal moments that are too large, or that the real one lacks, and can choose the wrong order.", "r²SCAN's large moments on Mn made several metals' volumes over 5% too large in our tests."], "structure": {"cell": {"a": 4.221, "c": 3.071}, "sites": [["Cr", "1a", 0, 0, 0], ["Mn", "2e", 0, 0.5, 0.5], ["Ru", "1c", 0.5, 0.5, 0]], "relaxed_in": "r²SCAN", "starting_structure": "a calculated one from the Alexandria database"}, "values": {"filled_shells": {"Cr 3d": {"electrons_per_atom": 5.0, "centre_eV": -2.71, "lower_mark_eV": -4.2, "upper_mark_eV": -1.3}, "Mn 3d": {"electrons_per_atom": 5.6, "centre_eV": -2.93, "lower_mark_eV": -4.5, "upper_mark_eV": -1.0}, "Ru 4d": {"electrons_per_atom": 7.6, "centre_eV": -2.4, "lower_mark_eV": -4.6, "upper_mark_eV": -0.8}}, "states_at_the_fermi_level_per_eV_per_atom": 0.3, "mean_states_per_eV_per_atom_in_ranges_from_the_fermi_level": {"−1.5 to 0 eV": 1.0, "−0.3 to 0 eV": 0.34, "0 to 0.3 eV": 0.34, "0 to 1.5 eV": 0.76}, "shares_at_the_fermi_level_percent": {"Ru 4d": 34, "Mn 3d": 20, "Cr 3d": 17, "the rest": 29}, "states_at_the_fermi_level_per_eV_per_atom_of_its_element": {"Cr 3d": 0.2, "Mn 3d": 0.12, "Ru 4d": 0.41}}, "ground_state": {"method": "r²SCAN", "program": "our DFT code", "energy_above_hull_meV_per_atom": 0, "magnetic_order": "ferrimagnetic"}, "notes_on_the_results": {"notes": ["Within 1.5 eV of the Fermi level the density of states, per eV and atom and averaged over about 0.1 eV, is highest (1.81) at −1.10 eV. Within 1.5 eV of the Fermi level it is lowest (0.30) at +0.05 eV."]}, "run_times": {"this_property": ["Our DFT code, r²SCAN single point with density of states (4 atoms, 972 k-points, 5,376-point k-mesh for the density of states, spin-polarised): 56 s on 4 vCPUs (AMD EPYC)."]}}